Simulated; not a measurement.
{"formula": "Tl2Au2P2Se6", "space_group": "C2/m", "property": "Seebeck coefficient against doping and temperature", "of": {"carriers": "holes"}, "method": {"name": "Boltzmann equation at a constant relaxation time, on r²SCAN's bands with spin–orbit coupling and without rVV10", "program": "The DFT code and BoltzTraP2 26.3.1", "known_error": "In our only tests with gaps over 1 eV in r²SCAN, on three oxides and TiCoSb, whose gaps reach 2.2 eV, it fell short of all 14 measured coefficients, typically by a third."}, "notes": ["BoltzTraP2 interpolated the bands from 469 k-points that symmetry leaves distinct, and misses further points near the edges by about 2 meV.", "Each mass is that of one parabolic band with as many holes and the same conductivity or Seebeck coefficient. Those are of the holes alone, and count the undoped crystal's own among them.", "The values without an axis are for grains of all orientations side by side. In so low a symmetry the axes are the conductivity's principal ones, which are found anew at each doping and temperature.", "While one sign of carrier conducts, the coefficient depends on how the relaxation time changes with energy, and not on its length. The second set of values has scattering in proportion to the density of states, which in doped crystals missed measurements by more, nearly always falling short, and sometimes had the wrong sign.", "The highest power factor is sought among the dopings of 10¹⁷ to 10²¹ per cm³ that give the coefficient the carriers' own sign, and leave the Fermi level within 0.5 eV of the gap.", "Doping only moves the Fermi level in the static crystal's bands, which is crude at 10²¹ per cm³. Phonon drag and polarons are left out, and whether the crystal can be so doped or so heated isn't calculated.", "The remaining notes are on the crystal's structure and ground state.", "Without spin–orbit coupling, a narrow gap in r²SCAN+rVV10 of a compound of Sb, Te, Hg or Tl can be too wide as well as too narrow."], "caution": "Some of these results are doubtful; see the notes after them.", "structure": {"cell": {"a": 12.248, "b": 7.163, "c": 8.363, "beta": 121.6}, "sites": [["Tl", "4i", 0.2186, 0, 0.7731], ["Au", "4g", 0, 0.2673, 0], ["P", "4i", 0.4664, 0, 0.3463], ["Se", "4i", 0.2598, 0, 0.1826], ["Se", "8j", 0.0604, 0.2435, 0.3262]], "relaxed_in": "r²SCAN+rVV10", "starting_structure": "a measured one from the Crystallography Open Database"}, "values": {"net_doping_per_cm3": [1e+18, 1e+19, 1e+20, 1e+21], "seebeck_coefficient_microvolt_per_K": {"300 K": [545, 351, 180, 45], "600 K": [650, 453, 260, 84], "900 K": [612, 497, 301, 113]}, "seebeck_coefficient_with_scattering_by_density_of_states_microvolt_per_K": {"300 K": [451, 257, 96, 29], "600 K": [572, 375, 190, 51], "900 K": [387, 433, 243, 71]}, "seebeck_coefficient_by_axis_microvolt_per_K": {"best conducting": {"300 K": [551, 356, 186, 50], "600 K": [657, 459, 266, 87], "900 K": [616, 500, 304, 113]}, "second": {"300 K": [519, 323, 149, 43], "600 K": [624, 426, 236, 84], "900 K": [612, 483, 289, 116]}, "third": {"300 K": [641, 445, 252, 34], "600 K": [686, 488, 286, 73], "900 K": [597, 508, 310, 106]}}, "conductivity_over_relaxation_time_1e18_per_ohm_m_s": {"300 K": [0.033, 0.33, 3.1, 23], "600 K": [0.027, 0.27, 2.6, 20], "900 K": [0.024, 0.22, 2.1, 17]}, "conductivity_over_relaxation_time_by_axis_1e18_per_ohm_m_s": {"best conducting": {"300 K": [0.05, 0.5, 4.7, 38], "600 K": [0.043, 0.43, 4.1, 34], "900 K": [0.038, 0.36, 3.5, 29]}, "second": {"300 K": [0.041, 0.41, 3.4, 17], "600 K": [0.026, 0.26, 2.4, 16], "900 K": [0.021, 0.19, 1.9, 14]}, "third": {"300 K": [0.0085, 0.087, 1.1, 13], "600 K": [0.012, 0.12, 1.2, 11], "900 K": [0.012, 0.11, 1.1, 8.7]}}, "undoped_seebeck_coefficient_microvolt_per_K": {"600 K": -492, "900 K": -361}, "undoped_seebeck_coefficient_with_scattering_by_density_of_states_microvolt_per_K": {"600 K": -831, "900 K": -558}, "undoped_seebeck_coefficient_by_axis_microvolt_per_K": {"best conducting": {"600 K": -486, "900 K": -363}, "second": {"600 K": -399, "900 K": -296}, "third": {"600 K": -635, "900 K": -438}}, "undoped_conductivity_over_relaxation_time_1e18_per_ohm_m_s": {"600 K": 0.00018, "900 K": 0.012}, "undoped_conductivity_over_relaxation_time_by_axis_1e18_per_ohm_m_s": {"best conducting": {"600 K": 0.00028, "900 K": 0.019}, "second": {"600 K": 0.00015, "900 K": 0.0091}, "third": {"600 K": 0.00011, "900 K": 0.0071}}, "undoped_carriers_of_each_sign_per_cm3": {"600 K": 1700000000000000.0, "900 K": 1.4e+17}, "fermi_level_below_the_valence_band_top_eV": {"300 K": [-0.09, -0.03, 0.04, 0.18], "600 K": [-0.26, -0.14, -0.01, 0.17], "900 K": [-0.45, -0.27, -0.08, 0.14]}, "conductivity_mass_in_electron_masses": {"300 K": [0.84, 0.85, 0.92, 1.2], "600 K": [1.0, 1.1, 1.1, 1.4], "900 K": [1.3, 1.3, 1.3, 1.7]}, "seebeck_mass_in_electron_masses": {"300 K": [1.5, 1.5, 1.7, 1.5], "600 K": [1.7, 1.7, 1.7, 1.5], "900 K": [1.6, 1.6, 1.6, 1.4]}, "highest_power_factor_over_relaxation_time_1e10_W_per_m_K2_s": {"300 K": 11, "600 K": 22, "900 K": 27}, "doping_at_that_power_factor_per_cm3": {"300 K": 2e+20, "600 K": 3e+20, "900 K": 4e+20}, "seebeck_coefficient_at_that_power_factor_microvolt_per_K": {"300 K": 129, "600 K": 169, "900 K": 183}, "gap_of_these_bands_eV": 1.1}, "ground_state": {"method": "r²SCAN+rVV10", "program": "dft", "energy_above_hull_meV_per_atom": 0, "magnetic_order": "none"}, "notes_on_the_results": {"notes": ["The undoped crystal's own electrons and holes change the coefficient by 10 μV/K or more up to 10¹⁸ per cm³ at 900 K, and the second set's often at heavier doping and lower temperature too. Those values hang on the gap, and on giving electrons and holes the same relaxation time. r²SCAN usually makes a gap too narrow. HSE06 gives these bands a gap of 1.55 eV.", "The bands have a gap of 1.10 eV, against a gap of 1.14 eV without spin–orbit coupling.", "Within 0.3 eV of their top, the valence bands have maxima at the zone-boundary point k = (1, 0, −0.5) (one valley) and at a point near k = (0.19, 0, −0.39) (2 valleys, 0.07 eV lower). Here k is in the reciprocal axes of the conventional cell. Valleys with a barrier of under 15 meV between them count as one.", "The undoped values hang on the gap, and the coefficient above all on the assumption that electrons and holes have the same relaxation time. At 600 K they hold only for a perfect crystal, since a real one's defects can outnumber so few carriers. At 600 K the coefficient can be tens of μV/K off, since the sums count no state over 18 kT from the Fermi level. At 300 K the gap is too wide for the sums to give them."]}, "run_times": {"this_property": ["r²SCAN single point, 2 runs (12 atoms): 9 s (36 k-points) and 20 s (120 k-points) on 4 vCPUs (AMD EPYC).", "r²SCAN single point with band energies (12 atoms, 36 k-points, bands at 68 k-points): 10 s on 16 vCPUs (AMD EPYC).", "r²SCAN single point with band energies, 2 runs (12 atoms, 36 k-points): 13 s (bands at 15 k-points) and 20 s (bands at 44 k-points) on 4 vCPUs (AMD EPYC).", "r²SCAN+SOC single point with band energies, 5 runs (12 atoms, 36 k-points): from 21 s (bands at 37 k-points) to 62 s (bands at 166 k-points) on 16 vCPUs (AMD EPYC), summing to 3.6 min.", "BoltzTraP2, band interpolation and Boltzmann transport (12 atoms, 9 bands, 469 irreducible k-points): 13 s on 4 vCPUs (Intel Xeon).", "BoltzTraP2, band interpolation and search for valleys (12 atoms, 9 bands, 469 irreducible k-points): 10 s on 4 vCPUs (Intel Xeon).", "Together these used 66 vCPU-minutes."]}}